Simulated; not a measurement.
{"material": "amorphous Zr₈₇Y₁₃ oxide", "family": "amorphous high-κ oxides", "design": {"base": "Zr", "second": "Y", "second_percent": 13, "third": null, "third_percent": 0, "fourth": null, "fourth_percent": 0, "nitrogen": 0}, "nominal_atomic_percent": {"O": 65.93, "Y": 4.43, "Zr": 29.64}, "method": "One cell of this glass, which learned potentials quenched from the melt and DFT then relaxed. One cell's values scatter about the glass's. Springs kept the hot anions from pairing. So fast a quench leaves more disorder than a real glass has, and the composition may really crystallise or unmix. VASP then calculated the cells in r²SCAN+rVV10 at one k-point, without spin. A cell counts as relaxed if no force is over 0.15 eV/Å. A learned potential proposes how the ions follow a strain or a field, and directions in which it slides are pinned. That can leave one cell's modulus a fifth too high. The moduli are Voigt's averages, an upper bound. Neighbours are counted within 1.32 times the cation's usual distance to its three nearest anions, and their means are over the cations. The mean bond length averages each kind of bond's median. The formation energy is from the elements' crystals and molecules, whose runs had their own cutoff and k-meshes, with no correction. The electrons' responses are plain r²SCAN's. The spectrum is of independent electrons on a finer mesh, with the empty bands raised by HSE06's shift. Tauc's line is fitted where α is 30,000 to 200,000 per cm, and no gap is given where it ends well below the cells' lowest transitions. The index is at 633 nm, from ε∞ in a finite field, with that spectrum's dispersion.", "check_against_measurements": {"summary": "Against measurements on dense films and bulk glasses of oxides and oxynitrides, this method's mean error, and its root-mean-square error in a change, were: density 1% low and 5% (45 cases); Young's modulus 18% low and 21% (29 cases); index 1% high and 3% (34 cases); dielectric constant κ 3% low and 37% (76 cases); Tauc gap 13% low and 23% (31 cases, and 1 with no value). Over amorphous materials of all sorts, they were 1% high and 2% for 50 bond lengths, and 1% high and 13% for 53 coordination numbers. No formation energy or thermal conductivity was compared.", "properties": {"density": {"bar": "met", "least_change_taken_as_resolved": "12%"}, "Young's modulus": {"bar": "missed, with an error in a change of 21% (23% among films), against a bar of 11% and 64% for predicting no change", "least_change_taken_as_resolved": "26%"}, "refractive index": {"bar": "missed, with an error in a change of 4.1% among films, against a bar of 3.5% and 19% for predicting no change", "least_change_taken_as_resolved": "7%"}, "dielectric constant κ": {"bar": "missed, with an error in a change of 37% (45% among films), against a bar of 15% and 90% for predicting no change", "least_change_taken_as_resolved": "57%"}, "Tauc gap": {"bar": "missed, with an error in a change of 23%, against a bar of 9% and 39% for predicting no change", "least_change_taken_as_resolved": "26%"}, "mean bond length": {"bar": "missed, with an error in a change of 2.7% among films, against a bar of 2% and 22% for predicting no change", "least_change_taken_as_resolved": "4%"}, "mean coordination number": {"bar": "missed, with an error in a change of 13% (15% among films), against a bar of 10% and 69% for predicting no change", "least_change_taken_as_resolved": "17%"}}}, "known_limit": "In the comparison with measurements, five of nine films with much La or Zr had a calculated κ of 1.6 to 1.8 times the measured one, though two of LaLuO₃ had a third too little. So a rise in κ that comes from adding either may not be real.", "atoms_in_the_cell": {"O": 64, "Y": 4, "Zr": 29}, "density_g_per_cm3": 5.564, "youngs_modulus_gpa": 148.459, "mean_coordination": 6.606, "mean_bond_length_angstrom": 2.154, "formation_energy_ev_per_atom": -3.693, "static_dielectric_constant": 23.178, "refractive_index": 2.188, "tauc_gap_ev": 5.029, "bulk_modulus_gpa": 120.692, "shear_modulus_gpa": 57.321, "electronic_dielectric_constant": 4.623, "hse06_gap_between_levels_at_gamma_ev": 4.939, "failures": [], "structure_from_the_learned_potential": {"cubic_cell_side_angstrom": 10.642, "positions_angstrom": {"O": [[9.237, 6.289, 1.875], [3.296, 6.339, 5.175], [3.739, 0.69, 4.209], [3.2, 0.208, 0.01], [6.783, 7.721, 2.592], [1.868, 8.823, 4.524], [8.804, 6.476, 5.583], [7.372, 6.497, 8.032], [9.179, 0.405, 7.212], [2.499, 8.033, 6.855], [7.398, 9.151, 7.771], [8.307, 9.076, 5.12], [7.081, 3.233, 5.298], [4.337, 6.562, 8.709], [6.312, 0.727, 6.324], [4.659, 9.183, 7.225], [0.611, 6.167, 7.187], [6.261, 3.767, 8.973], [4.537, 6.122, 2.78], [6.613, 1.357, 3.495], [2.567, 4.44, 9.886], [7.732, 9.253, 10.58], [2.737, 3.991, 7.388], [0.345, 3.083, 7.045], [7.158, 1.351, 0.208], [1.352, 0.489, 5.99], [9.504, 1.65, 4.931], [2.497, 4.556, 1.932], [2.923, 9.099, 2.208], [7.467, 6.584, 10.569], [8.429, 4.392, 7.186], [8.903, 1.785, 2.165], [6.098, 3.741, 2.312], [0.402, 3.388, 1.46], [5.384, 10.094, 2.002], [10.543, 7.43, 3.892], [1.364, 6.875, 1.823], [8.374, 2.261, 8.708], [4.914, 7.59, 0.685], [1.533, 1.061, 1.686], [1.072, 2.15, 9.834], [4.025, 3.357, 5.01], [0.067, 10.523, 3.527], [5.783, 10.447, 9.27], [9.698, 7.895, 8.982], [1.648, 2.758, 4.178], [7.342, 5.431, 3.721], [1.556, 6.619, 9.542], [3.657, 1.16, 6.838], [5.235, 5.082, 6.787], [4.986, 4.89, 0.23], [4.737, 9.004, 4.676], [6.283, 7.294, 5.839], [9.936, 4.537, 9.553], [9.166, 8.88, 2.215], [1.926, 9.964, 8.67], [1.338, 5.299, 4.237], [4.22, 2.398, 9.518], [9.673, 3.923, 3.547], [9.661, 0.389, 10.164], [4.113, 2.29, 1.509], [0.485, 8.954, 0.45], [10.595, 8.573, 6.568], [7.699, 4.06, 0.508]], "Y": [[9.445, 2.57, 0.055], [6.062, 8.082, 9.516], [3.097, 6.287, 0.485], [7.569, 10.571, 1.889]], "Zr": [[6.37, 5.726, 1.615], [9.158, 7.888, 0.417], [7.781, 3.198, 3.344], [3.62, 0.42, 2.128], [0.864, 8.756, 2.588], [1.007, 4.669, 8.472], [1.073, 0.136, 10.352], [7.097, 5.28, 5.922], [10.152, 10.357, 5.508], [7.928, 0.249, 9.053], [1.069, 8.092, 8.408], [5.382, 1.835, 4.986], [8.747, 7.766, 7.133], [6.388, 9.437, 5.938], [9.062, 2.499, 6.78], [2.156, 2.46, 6.082], [7.93, 4.9, 9.193], [4.414, 7.039, 6.697], [3.29, 4.786, 3.809], [4.03, 0.454, 8.828], [1.264, 7.004, 5.41], [3.089, 9.921, 5.751], [0.104, 1.948, 3.171], [5.852, 2.9, 0.334], [0.319, 5.214, 2.475], [2.355, 2.925, 0.6], [8.495, 7.278, 3.675], [4.394, 4.432, 8.62], [4.792, 8.245, 2.691]]}}, "structure_relaxed_by_dft": {"cubic_cell_side_angstrom": 10.63, "positions_angstrom": {"O": [[9.155, 6.236, 1.883], [3.287, 6.31, 5.187], [3.77, 0.666, 4.205], [3.226, 0.181, 0.007], [6.778, 7.714, 2.614], [1.838, 8.827, 4.52], [8.796, 6.47, 5.575], [7.348, 6.474, 8.02], [9.127, 0.423, 7.173], [2.494, 8.03, 6.848], [7.4, 9.134, 7.763], [8.292, 9.082, 5.083], [7.095, 3.217, 5.323], [4.342, 6.58, 8.714], [6.282, 0.735, 6.364], [4.643, 9.207, 7.239], [0.57, 6.174, 7.167], [6.256, 3.754, 8.974], [4.523, 6.107, 2.781], [6.643, 1.321, 3.527], [2.572, 4.458, 9.883], [7.765, 9.229, 10.561], [2.725, 3.994, 7.395], [0.329, 3.094, 7.03], [7.169, 1.357, 0.202], [1.338, 0.507, 5.944], [9.491, 1.664, 4.898], [2.482, 4.582, 1.919], [2.922, 9.042, 2.2], [7.465, 6.566, 10.549], [8.431, 4.407, 7.182], [8.904, 1.774, 2.149], [6.084, 3.712, 2.326], [0.405, 3.364, 1.466], [5.39, 10.065, 2.028], [10.535, 7.4, 3.868], [1.243, 6.874, 1.713], [8.372, 2.296, 8.696], [4.952, 7.552, 0.705], [1.546, 1.045, 1.671], [1.077, 2.179, 9.817], [4.027, 3.353, 5.017], [0.036, 10.507, 3.497], [5.796, 10.438, 9.286], [9.691, 7.814, 8.98], [1.674, 2.772, 4.153], [7.312, 5.411, 3.738], [1.592, 6.625, 9.483], [3.63, 1.172, 6.832], [5.223, 5.089, 6.788], [4.979, 4.873, 0.232], [4.717, 8.947, 4.712], [6.291, 7.305, 5.856], [9.935, 4.56, 9.57], [9.178, 8.836, 2.203], [1.935, 9.989, 8.636], [1.335, 5.309, 4.208], [4.21, 2.399, 9.519], [9.659, 3.916, 3.538], [9.663, 0.408, 10.124], [4.106, 2.278, 1.528], [0.48, 8.971, 0.398], [10.57, 8.588, 6.575], [7.682, 4.061, 0.531]], "Y": [[9.429, 2.571, 0.057], [6.07, 8.068, 9.515], [3.096, 6.313, 0.481], [7.587, 10.543, 1.878]], "Zr": [[6.393, 5.71, 1.616], [9.171, 7.839, 0.414], [7.778, 3.174, 3.347], [3.624, 0.398, 2.11], [0.856, 8.748, 2.577], [1.009, 4.684, 8.462], [1.086, 0.161, 10.332], [7.08, 5.282, 5.925], [10.118, 10.349, 5.484], [7.917, 0.266, 9.035], [1.064, 8.119, 8.398], [5.384, 1.838, 4.997], [8.738, 7.728, 7.147], [6.396, 9.435, 5.946], [9.027, 2.515, 6.747], [2.137, 2.472, 6.084], [7.929, 4.884, 9.192], [4.404, 7.046, 6.694], [3.283, 4.765, 3.804], [4.045, 0.442, 8.802], [1.252, 6.994, 5.408], [3.079, 9.919, 5.75], [0.116, 1.945, 3.161], [5.834, 2.891, 0.344], [0.295, 5.204, 2.459], [2.364, 2.948, 0.598], [8.483, 7.264, 3.674], [4.394, 4.441, 8.629], [4.793, 8.211, 2.72]]}}, "run_times": ["melt and quench on the learned potential PET-MAD-S 1.6 (with VASP's single points, to correct its pressure), 5 runs (97 to 102 atoms): 5,125 to 13,948 s each on 4 vCPUs (AMD EPYC).", "r²SCAN+rVV10 relaxation in VASP, 6 runs (97 to 102 atoms): 294 to 1,083 s each on 16 vCPUs (AMD EPYC, Intel Xeon).", "r²SCAN response to a field in VASP, 4 runs (97 to 102 atoms): 1,829 to 2,748 s each on 16 vCPUs (AMD EPYC).", "r²SCAN+rVV10 force constants in VASP, 4 runs (97 to 102 atoms): 424 to 775 s each on 16 vCPUs (AMD EPYC, Intel Xeon).", "r²SCAN+rVV10 elastic constants in VASP, 6 runs (97 to 102 atoms): 683 to 948 s each on 16 vCPUs (AMD EPYC, Intel Xeon).", "HSE06 levels in VASP, 4 runs (97 to 102 atoms): 215 to 305 s each on 16 vCPUs (AMD EPYC, Intel Xeon).", "r²SCAN optical spectrum in VASP, 4 runs (97 to 102 atoms): 515 to 1,334 s each on 16 vCPUs (AMD EPYC, Intel Xeon).", "melt and quench on the learned potential PET-MAD-S 1.6 (100 atoms): 7,322 s on 4 vCPUs (AMD EPYC)."]}